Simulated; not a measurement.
{"formula": "Ag2InAsS4", "space_group": "P1", "property": "second-order optical susceptibility", "method": {"name": "r²SCAN perturbation theory to third order, for the electrons at low frequency with the ions held", "program": "The DFT code, with our own scripts for the figures over directions", "known_error": "In our tests on CdTe, ZnGeP₂, GaAs and ZnO, whose gaps in r²SCAN are under 1.5 eV, the largest entries were 1.2, 1.2, 1.35 and 3.2 times those measured with infrared light (ZnO's by Zu et al., arXiv:2304.14532), and a smaller entry was far rougher."}, "notes": ["The response has local fields but no excitons, and keeps r²SCAN's own gap, which is about 0.9 eV on its k-mesh, though a mesh can miss the band edges.", "d is half of χ⁽²⁾, in Voigt's notation with x along a and y in the plane of a and b. Symmetry, and Kleinman's at low frequency, gives the entries that aren't listed, and all change sign in the inverted crystal.", "A powder's d is Kurtz and Perry's root mean square over orientations, which ignores phase matching. The largest d is a size, without its sign.", "The remaining notes are on the crystal's structure and ground state.", "r²SCAN puts Cu's and Ag's filled d levels too high, so such a compound's gap is typically 0.6 to 1.1 eV too narrow, and can close."], "caution": "The crystal's structure or ground state is in some doubt; see the notes after the results.", "values": {"powder_d_pm_per_V": 122, "largest_d_with_pump_and_harmonic_polarised_alike_pm_per_V": 185, "light_polarised_for_that_d": "at θ = 39° from z and φ = −135° from x", "d_pm_per_V": {"d11": -126, "d23": -109, "d14": 57.5, "d13": -56.6, "d22": 49.0, "d31": -46.5, "d33": 36.3, "d32": -34.3, "d16": -30.3, "d12": -17.8}, "refractive_indices_for_light_polarised": {"at θ = 78° from z and φ = −171° from x": 3.007, "at θ = 61° from z and φ = 92° from x": 3.071, "at θ = 32° from z and φ = −60° from x": 3.188}, "miller_ratio_pm_per_V": 0.195}, "structure": {"cell": {"a": 4.104, "b": 6.75, "c": 6.445, "alpha": 82.16, "beta": 72.65, "gamma": 92.71}, "sites": [["Ag", "1a", 0, 0, 0], ["Ag", "1a", 0.2006, 0.7935, 0.5744], ["In", "1a", 0.501, 0.4928, 0.0589], ["As", "1a", 0.7913, 0.2636, 0.5277], ["S", "1a", 0.2399, 0.1362, 0.2927], ["S", "1a", 0.5733, 0.8304, 0.8388], ["S", "1a", 0.8697, 0.5737, 0.3101], ["S", "1a", 1.0244, 0.3683, 0.7815]], "relaxed_in": "r²SCAN", "starting_structure": "a calculated one from the Alexandria database"}, "ground_state": {"method": "r²SCAN", "program": "dft", "energy_above_hull_meV_per_atom": 67, "magnetic_order": "none"}, "notes_on_the_results": {"notes": ["Miller's ratio is the powder's d over the cube of the mean linear susceptibility. The run bounds its own numerical error at 0.38 pm/V in an entry of d.", "The remaining notes are on the crystal's structure and ground state.", "The crystal's relaxation moved far from the starting structure."]}, "run_times": {"this_property": ["r²SCAN DFPT Raman tensors and χ⁽²⁾ with their ground state (8 atoms, 96 k-points, 672-point k-mesh for the density and further k-points of its own for the field's response): 9.5 min on 16 vCPUs (Intel Xeon)."]}}